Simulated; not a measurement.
{"formula": "EuZn2P2", "space_group": "P-3m1", "property": "relaxed structure and ground state", "method": {"name": "PBE", "program": "dft", "in_general": "The crystal is relaxed with density functional theory in a plane-wave PAW code, using PBE, a GGA functional, with spin. DFT starts from a learned potential's guess (PET-MAD or PET-OMat) where that lies near the starting structure, and from the starting structure too where the guess goes far. A few collinear magnetic orders are tried wherever a moment survives, and the relaxation keeps the starting symmetry unless such an order lowers it. All this is at 0 K, for perfectly ordered crystals, without zero-point energy, spin–orbit coupling, a Hubbard U or long-range dispersion forces."}, "caution": "Some of these results are doubtful; see the notes after them.", "values": {"volume_Å3_per_atom": 19.85, "density_g_per_cm3": 5.77, "formation_energy_eV_per_atom": -0.748, "band_gap_eV": 0.0, "magnetic_order": "ferromagnetic", "net_spin_moment_μB_per_formula_unit": 7.0, "largest_atomic_spin_moment_μB": 6.72}, "structure": {"cell": {"a": 4.087, "c": 6.861}, "sites": [["Eu", "1a", 0, 0, 0], ["Zn", "2d", "1/3", "2/3", 0.3649], ["P", "2d", "1/3", "2/3", 0.7334]], "relaxed_in": "PBE", "starting_structure": "a calculated one from the Materials Project", "before_relaxation": {"space_group": "P-3m1", "cell": {"a": 4.064, "c": 6.911}, "sites": [["Eu", "1a", 0, 0, 0], ["Zn", "2d", "1/3", "2/3", 0.3659], ["P", "2d", "1/3", "2/3", 0.7298]]}}, "notes_on_the_results": {"notes": ["Relaxed EuZn₂P₂: space group P-3m1, 5 atoms in the primitive cell, 19.85 Å³ per atom, 5.77 g/cm³", "Neighbours: Eu has 6 P at 2.99 Å and 6 Zn at 3.44 Å [EuP₆ octahedron, angles 86 to 94°]. Zn has 4 P (3 at 2.45 and 1 at 2.53 Å), 3 Zn at 3.00 Å and 3 Eu at 3.44 Å [ZnP₄ tetrahedron, angles 106 to 113°]. P has 4 Zn (3 at 2.45 and 1 at 2.53 Å) and 3 Eu at 2.99 Å.", "Formation energy: −0.748 eV per atom, from bcc Eu (space group Im-3m, antiferromagnetic in PBE), hcp Zn (space group P6_3/mmc) and black P (space group Cmce; measured enthalpies usually start from red P or else from white P, which lies higher).", "Magnetism: ferromagnetic, with a net moment of 7.00 μB per formula unit (μ₀M = 0.822 T). The moments within atomic spheres, whose radii are about 0.4 of each atom's shortest bond and so grow with it, are Eu 6.72 μB.", "This is the lowest state found from seven collinear starts. On the structure relaxed from parallel spins, rougher runs with fewer k-points give the states these energies in meV per Eu, by the share of Eu–Eu pairs that are opposed: parallel, 0; none at 4.09 Å, all at 6.86 Å and none at 7.08 Å, +5.8; 1/3 at 4.09 Å, none at 6.86 Å and 2/3 at 7.08 Å, +20; 2/3 at 4.09 Å, all at 6.86 Å and 2/3 at 7.08 Å, +28. With the full k-points, and relaxed only where that promised a gain, the best other state lies 5.0 meV per Eu higher. The list leaves out further states, from +29 up.", "Band gap (PBE): none, as the valence and conduction bands overlap, by at least 0.37 eV. The density of states at the Fermi level, averaged over about 0.1 eV, is 0.21 per eV per atom. Its spin polarisation is 96%, in favour of the majority spin. It is a half-metal: the minority spin has a gap of 0.88 eV, with the Fermi level 0.82 eV above the gap's lower edge. But PBE puts europium's filled 4f states too high, which often closes a gap, and makes what is said of the two spins unreliable. The electrons here nearly fill whole bands, so the real crystal may well be a semiconductor."], "on_the_method": {"caveats": ["The density of states at the Fermi level, averaged over about 0.1 eV, is 0.21 per eV per atom. Its spin polarisation is 96%, in favour of the majority spin. It is a half-metal: the minority spin has a gap of 0.88 eV, with the Fermi level 0.82 eV above the gap's lower edge. But PBE puts europium's filled 4f states too high, which often closes a gap, and makes what is said of the two spins unreliable."]}}, "run_times": {"this_calculation": ["PBE single point, 10 runs (spin-polarised): from 5 s (5 atoms, 144 k-points) to 16 s (5 atoms, 1,029 k-points) on 4 vCPUs, summing to 1.7 min.", "PBE single point, 4 runs (spin-polarised, light settings): from 10 s (10 atoms, 288 k-points) to 14 s (20 atoms, 144 k-points) on 16 vCPUs, summing to 44 s.", "PBE relaxation (5 atoms, 450 k-points, spin-polarised, 4 steps): 9 s on 4 vCPUs (AMD EPYC).", "PBE single point with band energies, 2 runs (5 atoms, 1,176 k-points, spin-polarised): 10 s (bands at 274 k-points) and 11 s (bands at 916 k-points) on 16 vCPUs.", "PBE single point with band energies, 2 runs (5 atoms, 1,176 k-points, spin-polarised): 10 s (bands at 27 k-points) and 11 s (bands at 1 k-point) on 4 vCPUs (AMD EPYC).", "Together these used 26 vCPU-minutes."]}}